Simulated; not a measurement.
{"formula": "La2ZrPd9", "space_group": "P4/mmm", "property": "orbital make-up of the electronic states", "method": {"name": "r²SCAN, with Löwdin's projections of the states", "program": "our DFT code", "known_error": "In our tests on 61 crystals, our DFT code and VASP agreed within 0.05 eV on a centre and 1 point on a share nine times in ten, but another choice of orbitals often changes a share by 10 to 60% of itself, and typically moves a centre by 0.1 eV, or by 0.3 for an early metal's d and 0.7 for a metal's p."}, "notes": ["Our DFT code projects the states on free atoms' orbitals, made orthogonal by Löwdin's method, and our own script averages over energy, so counts and shares are approximate.", "A shell's centre is the mean energy of the middle 80% of its filled states, over all its element's atoms, and its marks are the means around their 10% and 90% points. Its count includes its share of the bonds, so a formally empty shell has one too.", "Energies are from the Fermi level, and states are counted down to −12 eV, or −17 for La 5d and Zr 4d. A shell may have gaps between its marks, so its centre is a mean and needn't be a level. Weight in a distant band can pull a mark far out, and the centre too.", "Densities of states are of both spins, and are converged to about 5%, except beside narrow peaks and in dips. Those at the Fermi level are averaged over about 0.1 eV, so beside a steep edge they take in its tail.", "The d shell of La is wide enough to take in part of the neighbours' states, so its weight in the filled states and at the Fermi level can be too high.", "The f shell of La is empty in the free atom, so its count is mixed in from other states, and its weight in the filled states and at the Fermi level depends much on the projection."], "caution": "Some of these results are doubtful; see the notes after them.", "values": {"filled_shells": {"La 5d": {"electrons_per_atom": 2.2, "centre_eV": -3.08, "lower_mark_eV": -4.7, "upper_mark_eV": -0.7}, "La 4f": {"electrons_per_atom": 0.3, "centre_eV": -2.63, "lower_mark_eV": -4.1, "upper_mark_eV": -1.0}, "Zr 4d": {"electrons_per_atom": 2.7, "centre_eV": -3.28, "lower_mark_eV": -5.0, "upper_mark_eV": -0.7}, "Pd 4d": {"electrons_per_atom": 9.3, "centre_eV": -2.99, "lower_mark_eV": -4.5, "upper_mark_eV": -1.5}}, "states_at_the_fermi_level_per_eV_per_atom": 0.22, "mean_states_per_eV_per_atom_in_ranges_from_the_fermi_level": {"−1.5 to 0 eV": 0.64, "−0.3 to 0 eV": 0.23, "0 to 0.3 eV": 0.18, "0 to 1.5 eV": 0.23}, "shares_at_the_fermi_level_percent": {"La 5d": 23, "Zr 4d": 15, "Pd 4d": 14, "La 4f": 3, "the rest": 45}, "states_at_the_fermi_level_per_eV_per_atom_of_its_element": {"La 5d": 0.31, "La 4f": 0.033, "Zr 4d": 0.4, "Pd 4d": 0.041}}, "structure": {"cell": {"a": 4.13, "c": 12.417}, "sites": [["La", "2g", 0, 0, 0.3301], ["Zr", "1a", 0, 0, 0], ["Pd", "1c", 0.5, 0.5, 0], ["Pd", "2e", 0, 0.5, 0.5], ["Pd", "2h", 0.5, 0.5, 0.3262], ["Pd", "4i", 0, 0.5, 0.1526]], "relaxed_in": "r²SCAN", "starting_structure": "a calculated one from the Alexandria database"}, "ground_state": {"method": "r²SCAN", "program": "our DFT code", "energy_above_hull_meV_per_atom": 4, "magnetic_order": "none"}, "notes_on_the_results": {"notes": ["Within 1.5 eV of the Fermi level the density of states, per eV and atom and averaged over about 0.1 eV, is highest (1.24) at −1.05 eV. Within 1.5 eV of the Fermi level it is lowest (0.087) at +0.95 eV.", "The rest of the states lies in shells that aren't named, such as most elements' outer s, or in no orbital, as between the atoms. At the Fermi level it is so large that the named shells are a poor description. Most metals' empty p shells aren't projected on, so their neighbours' counts and shares take in part of that weight."]}, "run_times": {"this_property": ["Our DFT code, r²SCAN single point with density of states (12 atoms, 243 k-points, 1,536-point k-mesh for the density of states): 32 s on 16 vCPUs (AMD EPYC)."]}}